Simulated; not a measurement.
{"formula": "La2RhPt", "space_group": "Amm2", "property": "Bader charges", "method": {"name": "r²SCAN, with Bader's analysis of the density", "program": "our DFT code", "known_error": "In our tests on over 100 crystals, our DFT code's and VASP's mean charges of an element differed by 0.01 e in the median, and by about 0.3 e at most, in perchlorates, where our DFT code's match a calculation with all the electrons."}, "notes": ["Sites are numbered by element in the order of the structure's list, and are given only where an element's atoms differ by 0.05 e or more.", "A Bader charge is not an oxidation state: in a salt it's usually smaller, and in an alloy it also counts how the atoms share the space.", "Our own script averages the atoms' charges, and gives any maximum of the density on a bond between two like atoms of a non-metal or metalloid to those atoms.", "Electrons between the atoms, as in an electride, count as an atom's unless the density has a maximum there.", "The values leave out spin–orbit coupling."], "values": {"mean_charges_e": {"La": 1.4, "Rh": -1.28, "Pt": -1.52}, "charges_of_unlike_sites_e": {"La1": 1.43, "La2": 1.37}, "mean_basin_volumes_Å3": {"La": 21.9, "Rh": 25.8, "Pt": 28.1}}, "structure": {"cell": {"a": 4.38, "b": 4.005, "c": 11.137}, "sites": [["La", "2a", 0, 0, 0], ["La", "2b", 0.5, 0, 0.2761], ["Rh", "2a", 0, 0, 0.7382], ["Pt", "2b", 0.5, 0, 0.5546]], "relaxed_in": "r²SCAN", "starting_structure": "a calculated one from the Alexandria database"}, "ground_state": {"method": "r²SCAN", "program": "our DFT code", "energy_above_hull_meV_per_atom": 7, "magnetic_order": "none"}, "run_times": {"this_property": ["Our DFT code, r²SCAN single point with Bader charges (4 atoms, 2,112 k-points): 49 s on 4 vCPUs (AMD EPYC)."]}}